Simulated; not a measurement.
{"formula": "Y5AsSe5", "space_group": "C2/m", "property": "orbital make-up of the electronic states", "method": {"name": "r²SCAN+rVV10, with Löwdin's projections of the states", "program": "our DFT code", "known_error": "In our tests on 61 crystals, our DFT code and VASP agreed within 0.05 eV on a centre and 1 point on a share nine times in ten, but another choice of orbitals often changes a share by 10 to 60% of itself, and typically moves a centre by 0.1 eV, or by 0.3 for an early metal's d and 0.7 for a metal's p."}, "notes": ["Our DFT code projects the states on free atoms' orbitals, made orthogonal by Löwdin's method, and our own script averages over energy, so counts and shares are approximate.", "A shell's centre is the mean energy of the middle 80% of its filled states, over all its element's atoms, and its marks are the means around their 10% and 90% points. Its count includes its share of the bonds, so a formally empty shell has one too.", "Energies are from the Fermi level, and states are counted down to −17 eV. A shell may have gaps between its marks, so its centre is a mean and needn't be a level. Weight in a distant band can pull a mark far out, and the centre too.", "Densities of states are of both spins, and are converged to about 5%, except beside narrow peaks and in dips. Those at the Fermi level are averaged over about 0.1 eV, so beside a steep edge they take in its tail.", "The rest of the states lies in shells that aren't named, such as most elements' outer s, or in no orbital, as between the atoms. Most metals' empty p shells aren't projected on, so their neighbours' counts and shares take in part of that weight.", "The d shell of Y is wide enough to take in part of the neighbours' states, so its weight in the filled states and at the Fermi level can be too high.", "These states are calculated without spin–orbit coupling, which would split Se 4p."], "values": {"filled_shells": {"Y 4d": {"electrons_per_atom": 2.0, "centre_eV": null, "lower_mark_eV": null, "upper_mark_eV": -0.5}, "As 4s": {"electrons_per_atom": 1.5, "centre_eV": -11.59, "lower_mark_eV": -11.7, "upper_mark_eV": -11.1}, "As 4p": {"electrons_per_atom": 4.0, "centre_eV": -3.43, "lower_mark_eV": -5.0, "upper_mark_eV": -2.7}, "Se 4p": {"electrons_per_atom": 4.7, "centre_eV": -4.3, "lower_mark_eV": -5.5, "upper_mark_eV": -2.9}}, "states_at_the_fermi_level_per_eV_per_atom": 0.28, "mean_states_per_eV_per_atom_in_ranges_from_the_fermi_level": {"−1.5 to 0 eV": 0.12, "−0.3 to 0 eV": 0.25, "0 to 0.3 eV": 0.3, "0 to 1.5 eV": 0.46}, "shares_at_the_fermi_level_percent": {"Y 4d": 85, "Se 4p": 9, "As 4p": 2, "the rest": 5}, "states_at_the_fermi_level_per_eV_per_atom_of_its_element": {"Y 4d": 0.52, "As 4s": 0.002, "As 4p": 0.063, "Se 4p": 0.052}}, "structure": {"cell": {"a": 12.836, "b": 5.731, "c": 8.1, "beta": 108.37}, "sites": [["Y", "2a", 0, 0, 0], ["Y", "4i", 0.3371, 0, 0.6678], ["Y", "4i", 0.3398, 0, 0.1713], ["As", "2b", 0, 0.5, 0], ["Se", "2d", 0, 0.5, 0.5], ["Se", "4i", 0.1678, 0, 0.3348], ["Se", "4i", 0.1689, 0, 0.8348]], "relaxed_in": "r²SCAN+rVV10", "starting_structure": "a calculated one from the Alexandria database"}, "ground_state": {"method": "r²SCAN+rVV10", "program": "our DFT code", "energy_above_hull_meV_per_atom": 0, "magnetic_order": "none"}, "notes_on_the_results": {"notes": ["Part of Y 4d lies far down, among the s bands, which pull its lower mark down to −11.0 eV, and can pull its centre too, which comes out at −4.14 eV, so neither is given as a value.", "Within 1.5 eV of the Fermi level the density of states, per eV and atom and averaged over about 0.1 eV, is highest (0.75) at the upper end of that range. Unaveraged, it is under 0.002, as in a gap or a very light band, from about −2.09 to −1.19 eV."]}, "run_times": {"this_property": ["Our DFT code, r²SCAN+rVV10 single point with density of states (11 atoms, 245 k-points, 1,521-point k-mesh for the density of states): 59 s on 16 vCPUs (AMD EPYC)."]}}